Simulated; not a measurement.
{"formula": "BAs", "space_group": "F-43m", "property": "Bader charges", "method": {"name": "r²SCAN, with Bader's analysis of the density", "program": "our DFT code", "known_error": "In our tests on over 100 crystals, our DFT code's and VASP's mean charges of an element differed by 0.01 e in the median, and by about 0.3 e at most, in perchlorates, where our DFT code's match a calculation with all the electrons."}, "notes": ["A Bader charge is not an oxidation state: in a salt it's usually smaller, and in an alloy it also counts how the atoms share the space.", "Our own script averages the atoms' charges, and gives any maximum of the density on a bond between two like atoms of a non-metal or metalloid to those atoms.", "The remaining notes are on the crystal's structure and ground state.", "The gap in r²SCAN is typically 20 to 30% too narrow, by our tests."], "values": {"mean_charges_e": {"B": 0.21, "As": -0.21}, "mean_basin_volumes_Å3": {"B": 8.7, "As": 18.6}}, "structure": {"cell": {"a": 4.784}, "sites": [["B", "4a", 0, 0, 0], ["As", "4c", 0.25, 0.25, 0.25]], "relaxed_in": "r²SCAN", "starting_structure": "a measured one from the Crystallography Open Database"}, "ground_state": {"method": "r²SCAN", "program": "our DFT code", "energy_above_hull_meV_per_atom": 19, "magnetic_order": "none"}, "run_times": {"this_property": ["Our DFT code, r²SCAN single point with Bader charges (2 atoms, 11×11×11 k-mesh): 2 s on 4 vCPUs (AMD EPYC)."]}}